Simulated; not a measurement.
{"formula": "Ba2ZrO4", "space_group": "I4/mmm", "property": "point defect", "of": {"defect": "Nb on Zr's site"}, "method": {"name": "r²SCAN supercell at one k-point, searched from several starting structures in PBEsol, relaxed in VASP, given its energies by single points in our DFT code, corrected for its size, and set against HSE06's band edges", "program": "VASP 6.6.1 for the supercells' structures, with our DFT code for their energies, our DFT code for the band edges and the permittivity, our DFT code for the search for higher spins, and pydefect 0.10.1 for the correction", "known_error": "Twenty donors' levels were 0.15 eV from measured ones on average, but the seven deeper than 0.1 eV were 0.4 off and the worst 1.4; formation energies were 0.5 eV off for Schottky and Frenkel pairs, nearly all in halides, and a like calculation of neutral oxygen vacancies was 0.8 eV off. All those tests but the oxygen vacancies' had VASP's energies for the supercells, and not our DFT code's. For those energies the cells weren't relaxed again in our DFT code, which would usually change the energies only slightly."}, "notes": ["Charges from +1 to −3 were calculated, in a supercell of 63 atoms whose images lie 11.2 Å apart. There, at one mean-value k-point, away from Γ, VASP relaxed 18 defect structures with PBEsol, and then, with r²SCAN, the best at each charge that the defect held. A relaxation stops, often at its first step in the second functional, once it is predicted to gain under 4 meV more in the first or 8 meV in the second, and that gain is counted. One that runs out of steps may have up to 50 meV left. The size correction (after Kumagai and Oba) uses a static permittivity of 20 to 44 by axis.", "Where Nb has a partly filled d or f shell, its levels are less sure, since r²SCAN misplaces such a shell.", "The remaining notes are on the crystal's structure and ground state.", "The gap in r²SCAN is typically 20 to 30% too narrow, by our tests."], "caution": "Some of these results are doubtful; see the notes after them.", "structure": {"cell": {"a": 4.196, "c": 13.474}, "sites": [["Ba", "4e", 0, 0, 0.3527], ["Zr", "2a", 0, 0, 0], ["O", "4c", 0, 0.5, 0], ["O", "4e", 0, 0, 0.1572]], "relaxed_in": "r²SCAN", "starting_structure": "a calculated one from the Materials Project"}, "values": {"host_band_gap_eV": 4.6, "stable_charges": [1, 0], "further_charges_may_be_stable": true, "transition_levels": [{"charges": "+1/0", "above_valence_band_eV": null, "below_conduction_band_eV": null}], "formation_energy_with_fermi_level_at_valence_band_top_eV": {"+1": -3.83, "0": null, "-1": 4.65, "-2": 9.4}, "formation_energy_with_fermi_level_in_mid_gap_eV": -1.53, "growth_for_these_energies": {"favours_the_defect": "most", "chemical_potentials_from_elements_at_0_K_eV": {"Nb": 0.0, "Zr": -2.47}, "in_equilibrium_with": ["elemental Nb", "solid Ba₆Nb₂O₁₁ (structure by analogy)", "solid Ba₃Nb₂O₇ from OQMD"]}, "unpaired_electrons": {"+1": 0, "0": 1}}, "ground_state": {"method": "r²SCAN", "program": "our DFT code", "energy_above_hull_meV_per_atom": 0, "magnetic_order": "none"}, "notes_on_the_results": {"notes": ["Aligned by the mean electrostatic potential, HSE06's valence-band top lies 0.74 eV below r²SCAN's, and its conduction-band bottom 0.24 eV above r²SCAN's, whose gap is 3.63 eV with the supercell's settings. Unless it is said below, a deep level stays put while those edges move, so its depth changes by that edge's shift.", "The formation energies and levels are from single points in our DFT code with r²SCAN, at the same k-point, on the structures that VASP relaxed: the perfect cell's and the defect's at charges of +1, 0, −1, −2 and −3, and also as the trapped electron distorts it. The elements' energies are our DFT code's too, as the chemical potentials are. The structures, the spins, the orbitals that decide which states count and the relaxation that follows a capture are VASP's. So are r²SCAN's own gap and band edges above.", "It isn't known whether the defect can turn negative.", "At a charge of +1, it has 6 O at 2.03 Å, where Zr had 6 O at 2.10 Å. At a charge of 0 the defect has the localised electron. 74% of its orbital is on one Nb. The Nb's 6 bonds to O, of 2.03 Å, lengthen by between 0.01 and 0.08 Å.", "Where a closed shell's last filled and first empty orbitals lay close in energy and were at least partly localised, our DFT code relaxed it in r²SCAN both without spin and as a triplet. For the charge of −1, where they lay 0.32 eV apart, the triplet was then relaxed in VASP too, and there it lies 0.24 eV lower than the closed shell, and so takes its place. For the charge of −3, where they lay 0.23 eV apart, the triplet puts an electron into the conduction band, and so isn't counted as a state of the defect; its total energy is 0.31 eV lower than the closed shell's. With the true, wider gap the defect might hold such a triplet, so the spin at −3 is unsure in r²SCAN. No state with opposed spins and no net moment was sought.", "The following capture's numbers are only for information, and aren't settled, since the energy of one of its two charges isn't. At a charge of 0 the defect can capture a hole from the valence-band top, which frees 3.56 eV. The atoms then move, by 1.4 amu^½ Å in mass-weighted distance, and give 0.91 eV to phonons, so the emission peaks at 2.65 eV. Of that relaxation, 0.40 eV is the correction for the cell's size, mostly for the ions' polarisation beyond it. The motion and its forces are only those within the cell. By the forces that set off that motion, the phonons' mean energy is 81 meV, and so the Huang–Rhys factor is 11. That makes the band 0.64 eV wide at half its height in the cold, and 0.67 eV at 300 K. The two states' parabolas cross 1.9 eV up, which is the classical barrier to capture without light. Any error in HSE06's gap passes into these energies.", "At a charge of 0 the electron settles deeply on Nb, whose empty d levels r²SCAN may put far too low, so that charge's energy and levels aren't settled.", "These numbers aren't settled, and are only for information. With the Fermi level at the valence-band top, the formation energy came out at −0.27 eV at a charge of 0. A localised carrier's energy is from an orbital of the distorted cell without it, and moves with its band edge from r²SCAN to HSE06. Counted from the valence-band top, the runs put the level (+1/0) at 3.56 eV.", "O₂ is taken as no richer than at 1000 K and 1 bar, and all else is at 0 K. With the Fermi level less than 3.83 eV above the valence-band top its energy is below zero, so it would form until it had pushed the Fermi level back.", "Only the nearest neighbours are listed, so longer bonds may be left out. HSE06 often makes so wide a gap too narrow, by a few tenths of an eV or, in the widest, by over 2 eV, so levels may lie further from one edge or both than is given, and one just inside the true gap may be missed. The edges' error also passes into the formation energies of charged states, and of those with a shallow or localised carrier."]}, "run_times": {"this_property": ["Our DFT code, r²SCAN single point, 8 runs: from 6 s (7 atoms, 72 k-points) to 2.3 min (63 atoms, 1 k-point, spin-polarised, charged cell) on 4 vCPUs, summing to 9.1 min.", "Our DFT code, HSE06 single point with band energies (7 atoms, 75 k-points, bands at 3 k-points): 19 s on 16 vCPUs (AMD EPYC).", "Our DFT code, r²SCAN single point with band energies, 2 runs (7 atoms, 147 k-points): 5 s (bands at 19 k-points) and 6 s (bands at 4 k-points) on 4 vCPUs.", "Our DFT code, r²SCAN DFPT Γ-point phonons, permittivity and Born charges with their ground state (7 atoms, 72 k-points, 72-point k-mesh for the density and further k-points of its own for the field's response): 48 s on 4 vCPUs (Intel Xeon Platinum 8259CL).", "pydefect, finite-size charge corrections, 30 runs: 2 to 4 s each on 4 vCPUs, summing to 75 s.", "Our DFT code, r²SCAN relaxation of a supercell's atoms, to compare its spins, 4 runs (63 atoms, 1 k-point): from 68 s (2 steps) to 9.6 min (spin-polarised, 4 steps) on 4 vCPUs (Intel Xeon), summing to 19 min.", "Its runs, timed or not, include those on the perfect crystal, and any on an element, but not those behind its hull of competing phases."]}}